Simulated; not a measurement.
{"formula": "KLiWO4", "space_group": "Cc", "property": "relaxed structure and formation energy", "method": {"name": "r²SCAN", "program": "dft", "known_error": "On oxides and halides in our tests, it missed measured formation enthalpies by 0.07 eV per atom and volumes by 1% on average. Its competing phases and elements may have used any of our builds. Put on one zero, their energies agreed within 0.13 meV per atom in nine of ten, but about one magnetic run in fifty ended in another state."}, "notes": ["A learned potential took the relaxation's first steps, and DFT finished it. No distortion of lower symmetry was looked for, except any that an order of spins or orbitals brings, so the crystal may be unstable against one.", "The values with spin–orbit coupling rest on a further run, with no atom moved. All the others leave it out.", "The hull is built from a list of measured and predicted phases of these elements, in the same method. Most of those were relaxed by a learned potential and then loosely by DFT, which in a few left the potential's cell as it was.", "In our tests the cohesive energies of 22 transition metals missed by 0.4 eV per atom on average, and a compound carries its elements' errors in proportion.", "A label such as O1 counts that element's sites, in the structure's order.", "The formation energy is relative to bcc K, bcc Li, bcc W and O₂ molecules.", "In a wide-gap oxide of Ti, V, Nb, Ta, Mo or W, the gap in r²SCAN is typically 0 to 15% below the measured edge of absorption, by our tests."], "structure": {"cell": {"a": 9.42, "b": 5.54, "c": 9.825, "beta": 111.56}, "sites": [["K", "4a", 0, 0.2134, 0], ["Li", "4a", 0.1208, 0.2376, 0.3706], ["W", "4a", 0.2457, 0.2484, 0.7471], ["O", "4a", 0.1009, 0.0685, 0.7726], ["O", "4a", 0.208, 0.4413, 0.267], ["O", "4a", 0.2486, 0.1946, 0.5697], ["O", "4a", 0.4272, 0.1735, 0.8804]], "relaxed_in": "r²SCAN", "before_relaxation": {"source": "a guess, made by putting other elements into another crystal's structure, and relaxing or resizing it with learned potentials", "space_group": "Cc", "cell": {"a": 9.462, "b": 5.554, "c": 9.821, "beta": 111.24}, "sites": [["K", "4a", 0, 0.2157, 0], ["Li", "4a", 0.1219, 0.2359, 0.371], ["W", "4a", 0.2473, 0.2508, 0.7475], ["O", "4a", 0.105, 0.0696, 0.7754], ["O", "4a", 0.2084, 0.4401, 0.2667], ["O", "4a", 0.2489, 0.1975, 0.5697], ["O", "4a", 0.4285, 0.1788, 0.8791]]}}, "values": {"formation_energy_eV_per_atom": -2.403, "energy_above_hull_meV_per_atom": 0, "cohesive_energy_eV_per_atom": 5.51, "band_gap_eV": 5.68, "gap_is_direct": false, "least_direct_gap_eV": 5.76, "density_g_per_cm3": 4.09, "volume_Å3_per_atom": 17.03, "magnetic_order": "none", "formation_energy_with_spin_orbit_eV_per_atom": -2.396, "band_gap_with_spin_orbit_eV": 5.68, "least_direct_gap_with_spin_orbit_eV": 5.76, "dimensions_of_bonding": 3, "is_polar": true, "nearest_neighbours_Å": {"W–O": 1.78, "Li–O": 1.9, "K–O": 2.74}, "neighbours": {"K": "8 O at 2.74 to 3.19 Å and 1 Li at 3.20 Å", "Li": "4 O (2 at 1.90, 1 at 1.92 and 1 at 1.93 Å) [LiO₄ tetrahedron, angles 104 to 119°]", "W": "4 O at 1.78 Å [WO₄ tetrahedron]", "O1 and O2": "1 W at 1.78 Å, 1 Li at 1.90 to 1.92 Å and 2 K at 2.85 to 2.99 Å", "O3 and O4": "1 W at 1.78 Å, 1 Li at 1.90 to 1.93 Å and 2 K (1 at 2.74 to 2.79 and 1 at 3.14 to 3.19 Å)"}, "shortest_distances_of_other_pairs_Å": {"Li–W": 3.29, "K–W": 3.7}, "lowest_mixture_of_other_formulas": [{"formula": "K2WO4", "space_group": "C2/m", "share_of_atoms": 0.5, "formation_energy_eV_per_atom": -2.372, "structure_is_from": "the Materials Project"}, {"formula": "Li2WO4", "space_group": "R-3", "share_of_atoms": 0.5, "formation_energy_eV_per_atom": -2.422, "structure_is_from": "the Materials Project"}], "energy_above_that_mixture_meV_per_atom": -6}, "notes_on_the_results": {"notes": ["Through its 4 O, Li shares corners with 4 W. Through its 4 O, W shares corners with 4 Li. That count leaves out K.", "Another structure of this formula, one from the Materials Project in space group P6_3mc, lies 86 meV per atom above the crystal.", "The relaxed crystal is itself among the listed phases, one built by analogy with a form of RbLiWO₄.", "No moments survive from a start with parallel spins.", "The band gap is indirect, from the zone-boundary point k = (1, 0, 0) to Γ. The least direct gap lies at Γ. Here k is in the reciprocal axes of the conventional cell."]}, "run_times": {"relaxation_and_ground_state": ["The learned potential PET-MAD, first guess at the structure, which DFT may not use (14 atoms): 9 s on 4 vCPUs (Intel Xeon).", "r²SCAN single point, 2 runs (14 atoms): 7 s (30 k-points) and 18 s (48 k-points, spin-polarised) on 4 vCPUs.", "r²SCAN single point (14 atoms, 192 k-points): 12 s on 16 vCPUs (Intel Xeon).", "r²SCAN relaxation (14 atoms, 48 k-points, 5 steps): 13 s on 16 vCPUs (AMD EPYC).", "r²SCAN single point with band energies (14 atoms, 48 k-points, bands at 78 k-points): 7 s on 16 vCPUs (Intel Xeon).", "r²SCAN single point with band energies (14 atoms, 48 k-points, bands at 10 k-points): 10 s on 4 vCPUs (AMD EPYC).", "r²SCAN+SOC single point with band energies (14 atoms, 30 k-points, bands at 12 k-points): 13 s on 16 vCPUs (Intel Xeon).", "Together these used 15 vCPU-minutes."]}}